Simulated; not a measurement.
{"formula": "ZnBe3Te4", "space_group": "P-43m", "property": "surface energy and band edges", "of": {"face": "(3 3 1)", "terminations": ["3 Te, with Te at 0.12 Å beneath it as cut", "ZnBe3, with Te at 0.24 Å beneath it as cut"]}, "method": {"name": "r²SCAN on a slab", "program": "dft"}, "notes": ["The cut breaks 6.2 Be–Te (2.47 Å) and 2.1 Zn–Te (2.60 Å) bonds per nm², for the two new faces together.", "The slab's two sides differ, so its energy and stress are their means, and any pair of numbers is in the order of the terminations.", "The slab is bare and stoichiometric. A learned potential (PET-OMat) chose its cut.", "The values leave out spin–orbit coupling.", "The remaining notes are on the crystal's structure and ground state.", "The gap in r²SCAN is typically 20 to 30% too narrow, by our tests.", "With spin–orbit coupling a gap in r²SCAN is usually too narrow, so it needn't be nearer the real one than the gap without."], "caution": "Some of these results are doubtful; see the notes after them.", "values": {"mean_surface_energy_J_per_m2": null, "ionisation_energy_eV": null, "electron_affinity_eV": null}, "structure": {"cell": {"a": 5.777}, "sites": [["Zn", "1a", 0, 0, 0], ["Be", "3c", 0, 0.5, 0.5], ["Te", "4e", 0.2595, 0.2595, 0.2595]], "relaxed_in": "r²SCAN", "starting_structure": "a calculated one, made by putting other elements into a structure from the Materials Project or the Crystallography Open Database and relaxing it with the learned potential PET-OMat", "slab": {"atoms": 96, "thickness_A": 15.9, "surface_cell": {"a": 8.17, "b": 18.27, "gamma": 77.1}}}, "ground_state": {"method": "r²SCAN", "program": "dft", "energy_above_hull_meV_per_atom": 17, "magnetic_order": "none"}, "notes_on_the_results": {"notes": ["As cut, the slab has an electric field inside, from a polar cut or from charge that passes between its sides, and it wasn't relaxed. Another termination of this face needn't have one. Such a field tilts a slab's levels, and makes its energy depend on its thickness. So its figures are unreliable, and none is given as a value."], "on_the_method": {"known_error": "None applies, since it gives no value."}}, "run_times": {"this_property": ["The learned potential PET-OMat, first guess at the structure, which DFT may not use (8 atoms): 7 s on 4 vCPUs (Intel Xeon).", "The learned potential PET-OMat, screening and relaxations of candidate slabs, 4 runs (at most 128 atoms): from 41 s (1 face) to 2.7 min (9 faces) on 16 vCPUs, summing to 6.0 min.", "r²SCAN single point, 12 runs: from 21 s (40 atoms, 12 k-points, cell with vacuum) to 5.4 min (96 atoms, 21 k-points, cell with vacuum) on 16 vCPUs (AMD EPYC), summing to 23 min.", "r²SCAN single point, 11 runs: from 8 s (8 atoms, 72 k-points) to 1.7 min (8 atoms, 1,300 k-points) on 4 vCPUs (AMD EPYC), summing to 5.5 min.", "r²SCAN relaxation in a fixed cell, 6 runs (cell with vacuum): from 12 s (24 atoms, 9 k-points, 4 steps) to 2.4 min (96 atoms, 4 k-points, 6 steps) on 16 vCPUs (AMD EPYC), summing to 4.7 min.", "r²SCAN single point with band energies, 3 runs (cell with vacuum): from 43 s (32 atoms, 16 k-points, bands at 20 k-points) to 3.5 min (96 atoms, 4 k-points, bands at 12 k-points) on 16 vCPUs (AMD EPYC), summing to 5.3 min.", "r²SCAN single point with band energies, 2 runs (8 atoms, bands at 1 k-point): 6 s (54 k-points) and 6 s (32 k-points) on 4 vCPUs (AMD EPYC).", "HSE06 single point (8 atoms, 54 k-points): 9 s on 16 vCPUs (AMD EPYC).", "HSE06 single point, 2 runs (24 atoms, cell with vacuum): 3.9 min (9 k-points) and 4.0 min (6 k-points) on 16 vCPUs (AMD EPYC).", "HSE06 single point (64 atoms, 2 k-points, cell with vacuum): 40 min on 32 vCPUs (AMD EPYC).", "Together these used 34 vCPU-hours.", "These runs were for 6 cuts of its faces together."]}}